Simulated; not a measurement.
{"reaction": "BH2(OtBu) → BH(OtBu) + H", "what": "Loss of H from (tert-butoxy)borane as a radical, in the gas", "ligands": {"OtBu": "tert-butoxo"}, "about": "Each species is calculated as one uncharged molecule in vacuum, in its lowest form found, whatever its form in a real solid, liquid or vapour. Molecules are chosen to fill series, and some have never been made.", "series": ["Loss of H from MH2(OtBu) as a radical, in the gas", "Loss of X from B(OtBu)X2 as a radical, in the gas", "Loss of H from BH2Z as a radical, in the gas"], "method": {"program": "The DFT code, in Gaussian basis sets, with all electrons and scalar relativity (X2C).", "structures": "Shapes, conformers and spins were searched with the learned potential OrbMol-v2. The lowest few of each spin were then relaxed in PBE0-D3(BJ), which also gave the harmonic vibrations. That used x2c-TZVPPall on C and H, and the energies' basis on other atoms.", "energies": "Single points on those structures, each with a search for lower electronic states, in x2c-TZVPPall (quadruple zeta from K on) with added diffuse functions, and with no counterpoise correction. Open shells are unrestricted, and so is a singlet where that lowers it. Each species has the spin that is lowest in ωB97M-V, which is the main method. ωB97M(2) is a double hybrid.", "CCSD(T)": "On restricted Hartree–Fock orbitals, in x2c-TZVPPall, plus MP2's change on going to x2c-QZVPPall with added diffuse functions. Hf to Hg instead have cc-pwCVTZ-PP and cc-pwCVQZ-PP, with core potentials. The valence is correlated, with any shells just under it, and the rest is frozen. It isn't extrapolated to a complete basis.", "thermal_terms": "An ideal gas at 1 bar, of rigid rotors with PBE0-D3(BJ)'s unscaled harmonic vibrations. The entropy of modes under about 100 cm⁻¹ is damped by Grimme's formula. Only one conformer counts, so entropies and free energies of floppy molecules are rough. All the methods share these terms, and the spin–orbit shift.", "charges_and_bond_orders": "Intrinsic charges and spin populations come from the DFT code's own form of intrinsic atomic orbitals, and bond orders are Wiberg–Mayer indices in similar orbitals.", "spin_orbit_coupling": "Only degenerate radicals' first-order lowering is counted, from their PBE0 orbitals, or for a free atom from the DFT code's built-in PBE atom."}, "check_against_measurements": "This reaction counts as unchecked, as the check had too few cases like it. On 36 measured main-group bond enthalpies (nearly all to H, halogens or alkyls, and none of them to Ga or In), ωB97M-V is off by a mean of 10 kJ/mol (3.1%), and passes the marks that were set beforehand.", "check_of_the_search": "Of 139 random reactions that were searched again, with 2.5 times the effort and other random starts, 0 of 263 species and 2 of 32 saddles came out over 4 kJ/mol lower. The largest fall in a barrier was 41 kJ/mol (13%). The reaction enthalpies moved by a mean of 0.1 kJ/mol (0.04%). That leaves out 1 whose repeat hadn't ended.", "products_less_reactants": {"enthalpy_at_298_K_kJ_per_mol": {"ωB97M-V": 435.7, "PBE0-D3(BJ)": 412.4, "r²SCAN-D4": 409.3, "ωB97M(2)": 432.4, "CCSD(T)": 431.4}, "agreement": "The 5 values agree on its sign. They span 26 kJ/mol, or 6% of ωB97M-V's.", "its_parts_kJ_per_mol": {"ωB97M-V electronic energy": 459.1, "spin–orbit shift": 0.0, "PBE0-D3(BJ) zero-point energy": -29.6, "heating to 298 K": 6.1}, "PBE0-D3(BJ)_entropy_at_298_K_J_per_mol_K": 120, "ωB97M-V_Gibbs_energy_at_1_bar_kJ_per_mol": {"298 K": 400, "500 K": 375, "700 K": 349}, "D3(BJ)_dispersion's_part_of_PBE0's_value_kJ_per_mol": 1.0}, "the_broken_bond_in_PBE0-D3(BJ)": {"ligand": "H", "distances_Å": {"B–H": 1.201}, "bond_order": 0.96, "relaxed_force_constant_N_per_m": 358, "ligand's_intrinsic_charge_e": -0.03, "ligand's_Bader_charge_e": -0.64, "electronic_energy_to_part_the_unrelaxed_fragments_kJ_per_mol": 437, "their_relaxation_afterwards_kJ_per_mol": {"the rest": -2, "the ligand": 0}}, "ceilings_on_the_rate": {"method": "A rough ceiling, as no path was searched: the equilibrium constant, times the rate at which the two products would rejoin if every collision of hard spheres 5 Å across did so, and at most kT/h. A barrier to rejoining, a change of spin or the need to line up makes the real rate lower, perhaps by powers of ten. It's the forward rate alone, in the high-pressure limit, so a small molecule at a reactor's pressure can be far slower, and a surface far faster. The rates aren't checked against measurements, and an error of 10 kJ/mol changes one 8-fold at 300 °C. The methods share their entropies, whose error can be tenfold too, and isn't in the spread.", "200 °C": {"log10_of_the_rate_per_s": {"ωB97M-V": -31.2, "PBE0-D3(BJ)": -28.6, "r²SCAN-D4": -28.3, "ωB97M(2)": -30.8, "CCSD(T)": -30.7}, "spread_across_methods_in_powers_of_ten": 2.9, "in_ωB97M-V": {"set_by": "the products' parting", "ΔH_kJ_per_mol": 439, "log10_of_the_prefactor_of_exp(−ΔH/RT)_per_s": 17.2}}, "300 °C": {"log10_of_the_rate_per_s": {"ωB97M-V": -22.8, "PBE0-D3(BJ)": -20.7, "r²SCAN-D4": -20.4, "ωB97M(2)": -22.5, "CCSD(T)": -22.4}, "spread_across_methods_in_powers_of_ten": 2.4, "in_ωB97M-V": {"set_by": "the products' parting", "ΔH_kJ_per_mol": 440, "log10_of_the_prefactor_of_exp(−ΔH/RT)_per_s": 17.3}}, "400 °C": {"log10_of_the_rate_per_s": {"ωB97M-V": -16.9, "PBE0-D3(BJ)": -15.1, "r²SCAN-D4": -14.8, "ωB97M(2)": -16.6, "CCSD(T)": -16.5}, "spread_across_methods_in_powers_of_ten": 2.0, "in_ωB97M-V": {"set_by": "the products' parting", "ΔH_kJ_per_mol": 441, "log10_of_the_prefactor_of_exp(−ΔH/RT)_per_s": 17.3}}}, "species": [{"species": "BH2(OtBu)", "name": "(tert-butoxy)borane", "formula": "C4H11BO", "spin": "singlet", "starts_relaxed": {"by the learned potential": 32, "by DFT, until clearly higher": 1}, "in_PBE0-D3(BJ)": {"bonds_to_the_centre": [{"ligand": "H", "count": 2, "distances_Å": {"B–H": 1.197}, "bond_order": 0.97, "relaxed_force_constant_N_per_m": 370, "ligand's_intrinsic_charge_e": 0.01}, {"ligand": "OtBu", "count": 1, "distances_Å": {"B–O": 1.338}, "bond_order": 1.32, "relaxed_force_constant_N_per_m": 702, "ligand's_intrinsic_charge_e": -0.13}], "angles_degrees": {"H–B–H": [122], "H–B–O": [116, 122]}, "centre's_charge_e": {"intrinsic": 0.14, "Bader": 2.05}, "dipole_moment_D": 1.93, "highest_filled_level_eV": -8.14, "orbital_gap_eV": 7.78, "zero_point_energy_kJ_per_mol": 388.1, "entropy_at_298_K_J_per_mol_K": 347, "strongest_harmonic_infrared_bands_[cm⁻¹,km/mol]": [[1228, 74], [1394, 87], [1408, 192], [2546, 107], [2635, 184]], "atoms_Å": "B 0.000 0.000 0.000; H -0.910 0.372 0.683; H 0.679 -0.940 0.314; C 2.617 0.518 -1.389; C 1.268 0.383 -2.075; C 1.117 1.418 -3.173; C 1.063 -1.018 -2.623; O 0.216 0.687 -1.128; H 2.722 -0.213 -0.586; H 3.422 0.353 -2.107; H 2.731 1.518 -0.969; H 1.227 2.424 -2.764; H 0.132 1.341 -3.634; H 1.875 1.271 -3.944; H 1.813 -1.237 -3.385; H 0.075 -1.107 -3.078; H 1.153 -1.764 -1.833"}}, {"species": "BH(OtBu)", "name": "(tert-butoxo)hydridoboron", "formula": "C4H10BO", "spin": "doublet", "⟨S²⟩_in_ωB97M-V": 0.752, "starts_relaxed": {"by the learned potential": 32, "by DFT, until clearly higher": 2}, "in_PBE0-D3(BJ)": {"bonds_to_the_centre": [{"ligand": "H", "count": 1, "distances_Å": {"B–H": 1.201}, "bond_order": 0.97, "relaxed_force_constant_N_per_m": 356, "ligand's_intrinsic_charge_e": 0.02}, {"ligand": "OtBu", "count": 1, "distances_Å": {"B–O": 1.321}, "bond_order": 1.4, "relaxed_force_constant_N_per_m": 729, "ligand's_intrinsic_charge_e": -0.11}], "angles_degrees": {"H–B–O": [121]}, "centre's_charge_e": {"intrinsic": 0.08, "Bader": 1.42}, "centre's_intrinsic_spin_population": 0.9, "dipole_moment_D": 2.07, "highest_filled_level_eV": -5.18, "orbital_gap_eV": 4.26, "zero_point_energy_kJ_per_mol": 358.6, "entropy_at_298_K_J_per_mol_K": 352, "strongest_harmonic_infrared_bands_[cm⁻¹,km/mol]": [[1206, 93], [1393, 112], [1404, 135], [2568, 166], [3143, 64]], "atoms_Å": "B 0.000 0.000 0.000; H -0.033 -0.112 1.195; C -2.343 1.463 -2.377; C -1.030 0.758 -2.106; C 0.153 1.610 -2.525; C -0.990 -0.608 -2.764; O -0.985 0.579 -0.661; H -2.462 1.640 -3.447; H -2.373 2.424 -1.861; H -3.180 0.858 -2.029; H 0.127 1.787 -3.601; H 1.089 1.105 -2.277; H 0.130 2.574 -2.014; H -1.055 -0.506 -3.848; H -0.058 -1.120 -2.517; H -1.826 -1.221 -2.423"}}, {"species": "H", "name": "hydrogen atom", "formula": "H", "smiles": "[H]", "spin": "doublet", "⟨S²⟩_in_ωB97M-V": 0.75}], "run_times": ["search over shapes, conformers and spins, with the learned potential OrbMol-v2, 2 runs (16 to 17 atoms): 58 to 67 s each on 4 vCPUs (AMD EPYC).", "PBE0-D3(BJ) relaxations and vibrations, in the DFT code (17 atoms): 68 s on 8 vCPUs (AMD EPYC).", "single points in four functionals, with PBE0's charges and bond orders, in the DFT code (17 atoms): 62 s on 8 vCPUs (AMD EPYC).", "PBE0-D3(BJ) relaxations and vibrations, in the DFT code, 2 runs (1 to 16 atoms): 4 to 170 s each on 4 vCPUs (AMD EPYC, Intel Xeon).", "single points in four functionals, with PBE0's charges and bond orders, in the DFT code, 2 runs (1 to 16 atoms): 7 to 125 s each on 4 vCPUs (AMD EPYC, Intel Xeon).", "CCSD(T) in a triple-zeta basis, and MP2 in a quadruple-zeta one, in the DFT code, 2 runs (16 to 17 atoms): 106 to 412 s each on 16 vCPUs (AMD EPYC, Intel Xeon).", "CCSD(T) in a triple-zeta basis, and MP2 in a quadruple-zeta one, in the DFT code (1 atoms): 2 s on 4 vCPUs (AMD EPYC).", "PBE0-D3(BJ) single points of the two unrelaxed fragments, in the DFT code (16 atoms): 8 s on 4 vCPUs (AMD EPYC)."]}